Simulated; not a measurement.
{"formula": "Rb2OsBr2Cl4", "space_group": "Fmmm", "property": "refractive index and optical absorption", "method": {"name": "r²SCAN+rVV10 by independent particles, moved to HSE06's gap, without excitons, local fields, phonons or spin–orbit coupling", "program": "dft", "known_error": "We have no test on magnets, and in our tests on 54 other crystals with direct gaps over 1.2 eV, it missed the refractive index measured below the gap by 3% on average."}, "notes": ["Spin–orbit coupling, which is left out, may change the gap and this spectrum.", "The onsets share the error of HSE06's gap. In our one test on a magnet of a 4d or 5d metal HSE06's gap was about 2 eV wider than the measured one, and in 44 magnetic insulators of 3d metals it missed by 0.7 eV on average.", "The remaining notes are on the crystal's structure and ground state.", "Without a U, the gap in r²SCAN+rVV10 of a compound with moments on an open d shell can be several times too narrow.", "The magnetic orders were compared without spin–orbit coupling, which is strong on Os, and can change which is lowest.", "r²SCAN+rVV10 can choose the wrong magnetic order, or give one to a crystal that really has none."], "caution": "Some of these results are doubtful; see the notes after them.", "structure": {"cell": {"a": 9.634, "b": 10.153, "c": 10.307}, "sites": [["Rb", "8f", 0.25, 0.25, 0.25], ["Os", "4a", 0, 0, 0], ["Br", "8h", 0, 0.2466, 0], ["Cl", "8g", 0.2396, 0, 0], ["Cl", "8i", 0, 0, 0.2293]], "relaxed_in": "r²SCAN+rVV10", "starting_structure": "a calculated one from the Alexandria database"}, "values": {"refractive_index_at_long_wavelengths": 1.96, "electronic_permittivity": 3.84, "refractive_index_at_589_nm": 2.1, "refractive_index_at_589_nm_by_polarisation": {"along a": 2.18, "along b": 2.14, "along c": 1.96}, "birefringence_at_long_wavelengths": 0.111, "birefringence_at_589_nm": 0.218, "abbe_number": null, "onset_of_direct_absorption_at_1_per_μm_eV": 2.68, "onset_above_band_gap_eV": 1.23, "onset_of_direct_absorption_at_10_per_μm_eV": 2.71, "direct_absorption_at_589_nm_per_μm": 0.31, "efficiency_of_an_ideal_solar_cell_0.5_μm_thick_by_direct_absorption_percent": 6.5}, "ground_state": {"method": "r²SCAN+rVV10", "program": "dft", "energy_above_hull_meV_per_atom": 3, "magnetic_order": "antiferromagnetic"}, "notes_on_the_results": {"notes": ["Every transition is moved up by 1.14 eV, which makes the least direct gap 1.50 eV, as in HSE06. The band gap in HSE06 is 1.44 eV, and without phonons nothing is absorbed between the two.", "The transition across r²SCAN+rVV10's least direct gap is forbidden or nearly so: its Kane energy 2|p|²/m is under 0.01 eV. No transition at that point up to 3.0 eV higher has a mean Kane energy of 1 eV.", "Direct absorption that is under 1 per μm, but can still matter in a thick piece, begins at the least direct gap of 1.50 eV.", "Some polarisation reaches 1 per μm at 2.20 eV, but from 2.30 to 2.67 eV none does, and only at 2.80 eV do they all. By axis, it is first reached at 2.20 eV along a, 2.67 eV along b and 2.80 eV along c. In between, the strongest absorption falls back to 0.01 per μm, at 2.63 eV.", "Up to 8 eV, the mean ε₂, smoothed by 0.1 eV, has peaks of 2.5 at 2.8 eV, 1.9 at 3.5 eV, 2.3 at 4.2 eV and 2.9 at 5.7 eV.", "Light of 589 nm lies above the direct gap, so the index there is the real part of a complex one, which we haven't tested and which can change fast with the wavelength. The mean index rises by 0.2161 from 656 to 486 nm, for an Abbe number of 5.1, which doesn't count, since the crystal absorbs at or near those wavelengths.", "Sunlight (AM1.5G) offers 31.1 mA/cm² above the band gap of 1.44 eV, of which a film 500 nm thick on a mirror, with no reflection at its front, absorbs 6.4 by direct transitions. With only the radiative loss of a perfect absorber with that gap, a film's efficiency would be 6.5%. That is as uncertain as the absorption near the edge.", "The shift exceeds the gap that it corrects, so the strength of the absorption near the edge is uncertain. Where that absorption is strong, the index is uncertain too, even at long wavelengths. In a magnet one shift for all transitions is crude, and those within an ion's own shell, which colour many such crystals, are missing. If p, d or f levels of Os form a band edge, spin–orbit coupling mixes them, which can brighten a weak or forbidden transition, though not one that parity forbids, and can shrink the spread between polarisations.", "A weaker band lies below the main absorption, and the onset at 1 per μm may be either's.", "The remaining notes are on the crystal's structure and ground state.", "The crystal's relaxation began in space group I4/mmm with 9 atoms in the primitive cell, and didn't keep that symmetry.", "By the formula's charges, its Os has four 5d electrons, and in an octahedron spin–orbit coupling usually leaves such an ion with no moment (J = 0). So the real crystal may well have no moments on Os, and no order of them. In our tests K₂OsBr₆ and Ba₂YIrO₆ kept their moments even with the coupling, though both are really non-magnetic (Warzanowski et al., doi:10.1103/PhysRevB.108.125120, 2023; and Hammerath et al., arXiv:1707.06027, 2017)."]}, "run_times": {"this_property": ["HSE06 single point with band energies (18 atoms, 3×3×3 k-mesh, bands at 6 k-points, spin-polarised): 30 s on 16 vCPUs (AMD EPYC).", "r²SCAN+rVV10 single point with independent-particle optics (18 atoms, 72 k-points, 176 bands, k·p interpolation between the k-points, spin-polarised): 2.4 min on 16 vCPUs (Intel Xeon).", "r²SCAN+rVV10 single point with independent-particle optics (18 atoms, 72 k-points, 1 k-point for the optics, 34 empty bands, spin-polarised): 22 s on 16 vCPUs (AMD EPYC).", "Together these used 52 vCPU-minutes."]}}